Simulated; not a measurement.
{"formula": "La2Ti2O5S2", "space_group": "I4/mmm", "property": "large polarons", "method": {"name": "r²SCAN, by Fröhlich's model and Feynman's solution of it, from the band masses, the Born charges and the vibrations at Γ", "program": "dft", "known_error": "In our tests on six simple semiconductors and halides, the electrons' coupling lay within 20% of the value that follows from measurements in five (listed by Devreese, arXiv:cond-mat/0004497) and was half of it in CuCl (whose measured phonon we took from memory), and holes, edges of d or f bands and compounds of Pb, Bi or Po weren't tested."}, "notes": ["The remaining notes are on the crystal's structure and ground state.", "The gap in r²SCAN is typically 20 to 30% too narrow, by our tests."], "caution": "Some of these results are doubtful; see the notes after them.", "structure": {"cell": {"a": 3.895, "c": 23.469}, "sites": [["La", "4e", 0, 0, 0.3356], ["Ti", "4e", 0, 0, 0.0763], ["O", "2a", 0, 0, 0], ["O", "8g", 0, 0.5, 0.0942], ["S", "4e", 0, 0, 0.2019]], "relaxed_in": "r²SCAN", "starting_structure": "a calculated one from the Alexandria database"}, "values": {"electron_frohlich_coupling": null, "electron_polaron_binding_meV": null, "electron_polaron_mass_m_e": null, "hole_frohlich_coupling": null, "hole_polaron_binding_meV": null, "hole_polaron_mass_m_e": null, "mean_longitudinal_polar_phonon_meV": null}, "ground_state": {"method": "r²SCAN", "program": "dft", "energy_above_hull_meV_per_atom": 6, "magnetic_order": "none"}, "notes_on_the_results": {"notes": ["A vibration at Γ is imaginary, at 91i cm⁻¹, so the crystal would distort. That vibration's kinetic energy is 69% Ti and 24% O. The model can't be solved with that vibration. ε∞, which doesn't depend on the vibrations, is 6.22."]}, "run_times": {"this_property": ["r²SCAN DFPT Γ-point phonons, permittivity and Born charges with their ground state (11 atoms, 128 k-points, further k-points of its own for the field's response): 36 s on 16 vCPUs (AMD EPYC).", "r²SCAN single point with band energies, 2 runs (11 atoms, 49 k-points, bands at 49 k-points): 13 to 14 s each on 4 vCPUs (AMD EPYC).", "Together these used 11 vCPU-minutes."]}}